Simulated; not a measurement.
{"material": "amorphous SiO₂/largely crystalline HfO₂ with an oxide layer of 75% Ce and 25% Ta", "family": "dipole layers between amorphous silica and largely crystalline hafnia", "design": {"dopant": "Ce", "codopant": "Ta", "share": 25}, "added_cations_1e14_per_cm2": {"Ce": 5.44, "Ta": 1.81}, "method": "Learned potentials made this structure. NEP89 quenched the two films, and PET-MAD relaxed them, and then, with every mass set to 25 u, melted the middle of the stack at 5000 K, held it at 3200 K for 4.5 ps, cooled it to 1400 K in 9 ps and then to 100 K, and relaxed it. r²SCAN at 500 eV (PAW, Γ point, dipole correction) then relaxed it for up to 12 steps, towards 0.12 eV/Å. Atoms tagged 0 stayed where the potentials put them, and those tagged 2 moved as one body. The undoped stacks' and crystalline oxides' values were calculated beforehand in the DFT code, with the same PAW files. A threshold shift is the vacuum step of a blank, which is the same stack with a layer of HfO₂, less this stack's.", "check_against_measurements": "This method missed its check: for six elements, differences between mean shifts were 0.32 V off, where 0.25 was allowed and predicting no change gives 0.44. That supports a large change's direction, and not its size. The other quantities are unchecked. No measured shift was compared for Ce.", "limits": "There is no silicon channel, gate metal or fixed charge, and the layer was put at the interface by hand. The potentials have no explicit long-range electrostatics. PET-MAD's energies favour large dipoles more than r²SCAN's do, so it probably exaggerates differences between layers. The slab's free faces can set its gap. The melt's height is fixed by an assumed volume for each oxide, which the added thickness mostly repeats.", "note": "This is one small glass. Its step scatters from glass to glass by 0.6 to 1.2 V, depending on the layer, so only the mean of many is a prediction. A state's shares are as the DFT code divides it among the atoms, and another division would give other shares.", "zero_of_the_shifts": "The blank only adds HfO₂ to HfO₂, which should shift nothing, yet its vacuum step lies 0.26 ± 0.05 V from that of the stack with no layer, for an unknown cause. So the zero of these shifts is unsure by about that much, and those from the blank were mostly more negative than the measured ones.", "threshold_shift_of_all_cells_V": {"mean": -0.373, "standard_error": 0.055, "cells": 120, "mean_from_the_stack_with_no_layer": -0.098}, "r2SCAN": {"vacuum_step_hafnia_less_silica_eV": -1.906, "slab_gap_eV": 1.732, "highest_filled_state_shares": {"O": 0.92, "Si": 0.01, "Hf": 0.01, "Ce": 0.06, "Ta": 0.01}, "lowest_empty_state_shares": {"O": 0.04, "Si": 0.0, "Hf": 0.0, "Ce": 0.95, "Ta": 0.0}, "threshold_shift_V": 0.226, "largest_force_left_eV_per_angstrom": 0.071, "dopants": {"Ce": {"effective_coordination_number": 5.44, "oxygen_bond_angstrom": 2.255, "share_of_its_oxygens_on_Si": 0.3, "share_of_its_oxygens_on_Hf": 0.52}, "Ta": {"effective_coordination_number": 4.57, "oxygen_bond_angstrom": 1.903, "share_of_its_oxygens_on_Si": 0.3, "share_of_its_oxygens_on_Hf": 0.4}}, "Si_O_Si_bridges": 41, "oxygens_on_one_Si": 14, "O_O_bonds": 0}, "structure_from_the_learned_potentials": {"cell_angstrom": [10.5, 10.5, 30.0], "elements": "O O Si O O Si O Si Si O O O Si O O O O O O O O O O Si O O O O O Si Si O Si Si O O O O Si O O O O Si Si O Si Si Si O O Si Si O Si O O O Si O O O Si O Si O O Si O O O Si O O Hf O O O Hf O Hf O O O O O O Hf O O Hf O O O O O Hf O Hf O Hf O Hf O Hf Hf O Hf Hf Hf O Hf O O Hf O O Hf O Hf O Hf O O O O O O O O Hf Hf O Hf O O O O Hf O Hf O O O O O O O O O Ce O O Ce O Ce O O O O O Ta Ta Ce Ce O Ce O O", "tags": "1011100100000111101111000110011001011110001000101000001011010010000110101212212112111221121111211222112222122221212121221122122111121112222112121111111111111111111111111", "positions_angstrom": [[10.347, 5.996, 15.262], [4.267, 9.809, 8.986], [4.835, 0.738, 11.272], [4.999, 9.616, 11.469], [1.645, 0.411, 12.48], [1.011, 0.326, 6.939], [6.202, 9.382, 7.065], [9.26, 9.464, 12.608], [4.406, 6.244, 7.407], [1.91, 1.123, 5.837], [3.037, 5.492, 7.798], [6.726, 3.792, 5.378], [10.164, 8.204, 6.826], [1.021, 6.273, 10.319], [9.423, 0.335, 13.381], [10.076, 3.982, 17.057], [7.854, 2.735, 12.002], [7.624, 4.59, 7.796], [2.142, 9.222, 10.559], [5.751, 2.891, 18.774], [4.594, 1.414, 12.726], [3.416, 1.026, 10.432], [8.337, 10.475, 8.056], [10.288, 6.881, 9.367], [7.386, 8.302, 9.104], [1.986, 3.983, 9.557], [8.364, 9.554, 11.262], [5.408, 3.419, 7.659], [9.9, 5.67, 8.361], [5.576, 8.472, 12.46], [10.394, 4.363, 15.525], [10.489, 1.35, 7.644], [3.357, 1.663, 6.364], [1.828, 4.927, 10.879], [8.288, 2.269, 6.724], [1.237, 3.927, 12.027], [3.286, 5.363, 11.541], [1.473, 4.103, 15.162], [7.884, 8.136, 10.608], [9.252, 4.658, 5.874], [2.946, 2.609, 7.645], [0.332, 9.541, 6.213], [6.734, 7.663, 11.637], [2.288, 4.052, 7.973], [7.985, 3.82, 6.406], [8.599, 2.178, 9.36], [7.37, 2.418, 10.496], [4.647, 9.438, 7.445], [2.828, 10.264, 9.533], [0.233, 6.815, 6.191], [1.908, 10.267, 8.163], [6.268, 4.406, 8.649], [8.918, 1.454, 7.962], [4.84, 5.424, 6.041], [3.112, 4.245, 15.368], [10.433, 8.205, 8.44], [4.623, 7.188, 12.845], [6.57, 3.789, 10.07], [7.622, 9.087, 7.719], [9.106, 7.093, 10.467], [4.16, 0.255, 6.592], [5.475, 5.844, 8.616], [1.644, 9.333, 12.107], [4.175, 7.852, 7.198], [10.364, 5.351, 6.829], [8.543, 8.26, 6.666], [1.026, 4.237, 6.972], [4.306, 5.581, 12.794], [5.648, 4.716, 12.794], [4.233, 2.712, 5.448], [6.199, 1.266, 10.513], [5.255, 3.833, 6.063], [3.058, 9.91, 18.659], [6.704, 0.837, 24.562], [6.832, 2.795, 20.47], [6.707, 4.336, 24.572], [1.453, 0.835, 24.563], [7.561, 7.484, 19.532], [2.748, 9.577, 24.194], [7.926, 4.564, 20.591], [6.483, 6.075, 20.504], [9.474, 2.584, 22.803], [2.956, 0.799, 20.714], [2.296, 7.768, 17.021], [5.791, 0.868, 20.677], [9.145, 7.836, 24.615], [6.752, 6.083, 22.61], [3.893, 8.102, 18.343], [5.097, 6.183, 18.895], [6.749, 9.586, 22.605], [1.438, 6.246, 20.488], [0.408, 0.73, 20.912], [7.133, 6.124, 15.199], [4.994, 7.769, 16.635], [6.753, 2.593, 22.608], [0.456, 7.931, 21.056], [4.204, 4.246, 18.736], [1.501, 6.081, 22.61], [2.751, 2.58, 24.196], [6.705, 7.838, 24.564], [6.771, 9.33, 20.388], [0.334, 4.452, 20.962], [8.0, 9.583, 24.189], [4.221, 9.579, 22.803], [0.087, 0.834, 23.089], [8.001, 2.582, 24.193], [9.475, 1.082, 17.147], [8.001, 6.083, 24.195], [2.749, 6.078, 24.198], [0.086, 7.833, 23.089], [3.894, 7.83, 24.62], [4.503, 0.842, 18.924], [3.899, 4.329, 24.622], [8.333, 2.369, 19.178], [5.335, 7.831, 23.093], [0.137, 8.777, 12.15], [4.223, 6.081, 22.81], [9.79, 0.821, 19.118], [1.452, 7.83, 24.565], [0.09, 4.334, 23.093], [5.522, 9.383, 18.838], [1.749, 9.61, 20.421], [9.145, 0.831, 24.614], [9.472, 9.585, 22.797], [6.453, 3.14, 15.068], [3.893, 0.825, 24.616], [1.503, 2.59, 22.609], [0.119, 9.377, 15.803], [2.734, 4.6, 20.068], [7.784, 0.903, 15.377], [0.313, 8.04, 17.376], [5.34, 4.333, 23.097], [5.38, 1.081, 17.019], [1.899, 2.565, 20.444], [0.468, 2.537, 19.124], [4.226, 2.583, 22.809], [1.499, 9.581, 22.606], [9.149, 4.332, 24.616], [5.335, 0.831, 23.09], [5.548, 7.784, 21.093], [7.419, 4.014, 13.457], [1.456, 4.333, 24.571], [2.429, 8.499, 13.222], [9.473, 6.083, 22.806], [8.882, 7.589, 16.635], [3.578, 2.803, 14.791], [8.373, 10.292, 19.976], [5.397, 4.284, 20.921], [0.346, 6.371, 18.75], [7.578, 4.931, 17.844], [5.253, 0.931, 14.884], [2.798, 7.704, 20.029], [3.229, 2.441, 18.833], [6.954, 6.868, 17.32], [3.615, 4.598, 16.857], [7.582, 2.581, 16.755], [8.595, 8.448, 13.714], [9.113, 3.656, 14.786], [5.661, 9.167, 13.928], [3.55, 5.441, 14.293], [0.655, 1.619, 14.917], [8.734, 6.774, 14.544], [9.777, 0.469, 15.306], [9.564, 4.418, 19.062], [1.963, 2.263, 13.26], [8.564, 5.654, 13.088], [3.598, 8.203, 14.939], [3.569, 10.209, 15.304], [0.391, 9.51, 18.76]]}, "structure_after_r2SCAN": {"cell_angstrom": [10.5, 10.5, 30.0], "elements": "O O Si O O Si O Si Si O O O Si O O O O O O O O O O Si O O O O O Si Si O Si Si O O O O Si O O O O Si Si O Si Si Si O O Si Si O Si O O O Si O O O Si O Si O O Si O O O Si O O Hf O O O Hf O Hf O O O O O O Hf O O Hf O O O O O Hf O Hf O Hf O Hf O Hf Hf O Hf Hf Hf O Hf O O Hf O O Hf O Hf O Hf O O O O O O O O Hf Hf O Hf O O O O Hf O Hf O O O O O O O O O Ce O O Ce O Ce O O O O O Ta Ta Ce Ce O Ce O O", "tags": "1011100100000111101111000110011001011110001000101000001011010010000110101212212112111221121111211222112222122221212121221122122111121112222112121111111111111111111111111", "positions_angstrom": [[10.382, 6.218, 14.876], [4.267, 9.809, 8.986], [4.807, 0.892, 11.194], [4.965, 9.786, 11.45], [1.74, 0.534, 12.444], [1.011, 0.326, 6.939], [6.202, 9.382, 7.065], [9.241, 9.742, 12.485], [4.406, 6.244, 7.407], [1.91, 1.123, 5.837], [3.037, 5.492, 7.798], [6.726, 3.792, 5.378], [10.164, 8.204, 6.826], [1.045, 6.33, 10.288], [9.381, 0.651, 13.194], [9.93, 4.478, 16.835], [7.875, 2.799, 11.966], [7.624, 4.59, 7.796], [2.194, 9.279, 10.566], [5.742, 3.385, 18.614], [4.56, 1.657, 12.604], [3.411, 1.129, 10.319], [8.337, 10.475, 8.056], [10.288, 6.881, 9.367], [7.386, 8.302, 9.104], [1.974, 3.997, 9.558], [8.355, 9.716, 11.132], [5.408, 3.419, 7.659], [9.9, 5.67, 8.361], [5.585, 8.632, 12.384], [10.408, 4.634, 15.299], [10.489, 1.35, 7.644], [3.357, 1.663, 6.364], [1.846, 5.0, 10.836], [8.288, 2.269, 6.724], [1.242, 4.071, 12.029], [3.324, 5.428, 11.436], [1.51, 4.33, 15.13], [7.929, 8.229, 10.59], [9.252, 4.658, 5.874], [2.946, 2.609, 7.645], [0.332, 9.541, 6.213], [6.769, 7.82, 11.634], [2.288, 4.052, 7.973], [7.985, 3.82, 6.406], [8.599, 2.178, 9.36], [7.386, 2.459, 10.468], [4.647, 9.438, 7.445], [2.84, 10.306, 9.507], [0.233, 6.815, 6.191], [1.908, 10.267, 8.163], [6.268, 4.406, 8.649], [8.918, 1.454, 7.962], [4.84, 5.424, 6.041], [3.139, 4.504, 15.27], [10.433, 8.205, 8.44], [4.559, 7.39, 12.681], [6.589, 3.838, 10.08], [7.622, 9.087, 7.719], [9.136, 7.164, 10.486], [4.16, 0.255, 6.592], [5.475, 5.844, 8.616], [1.636, 9.468, 12.076], [4.175, 7.852, 7.198], [10.364, 5.351, 6.829], [8.543, 8.26, 6.666], [1.026, 4.237, 6.972], [4.323, 5.768, 12.668], [5.687, 4.944, 12.668], [4.233, 2.712, 5.448], [6.197, 1.34, 10.456], [5.255, 3.833, 6.063], [3.035, 10.444, 18.479], [6.69, 1.391, 24.365], [6.832, 3.342, 20.303], [6.693, 4.891, 24.375], [1.439, 1.389, 24.365], [7.556, 8.001, 19.321], [2.734, 10.132, 23.996], [7.915, 5.095, 20.432], [6.477, 6.616, 20.312], [9.46, 3.139, 22.606], [2.932, 1.34, 20.538], [2.294, 8.254, 16.868], [5.786, 1.402, 20.52], [9.132, 8.391, 24.417], [6.738, 6.638, 22.413], [3.897, 8.641, 18.205], [5.065, 6.72, 18.727], [6.735, 10.141, 22.408], [1.43, 6.782, 20.315], [0.378, 1.288, 20.704], [7.104, 6.524, 15.117], [5.01, 8.241, 16.527], [6.739, 3.148, 22.411], [0.436, 8.476, 20.857], [4.212, 4.77, 18.616], [1.487, 6.635, 22.413], [2.737, 3.135, 23.999], [6.691, 8.392, 24.366], [6.756, 9.88, 20.211], [0.318, 4.989, 20.764], [7.986, 10.138, 23.992], [4.207, 10.134, 22.606], [0.073, 1.389, 22.892], [7.987, 3.137, 23.996], [9.369, 1.64, 16.937], [7.987, 6.638, 23.998], [2.736, 6.633, 24.001], [0.072, 8.388, 22.892], [3.88, 8.385, 24.423], [4.474, 1.37, 18.787], [3.885, 4.883, 24.425], [8.334, 2.886, 19.037], [5.321, 8.385, 22.895], [0.099, 9.027, 12.04], [4.209, 6.636, 22.612], [9.793, 1.348, 18.895], [1.439, 8.385, 24.368], [0.076, 4.888, 22.896], [5.487, 9.93, 18.691], [1.73, 10.148, 20.234], [9.131, 1.386, 24.416], [9.458, 10.139, 22.6], [6.472, 3.488, 14.938], [3.879, 1.38, 24.419], [1.489, 3.145, 22.412], [-0.064, 9.853, 15.704], [2.712, 5.141, 19.896], [7.651, 1.192, 15.201], [0.329, 8.528, 17.238], [5.326, 4.888, 22.899], [5.459, 1.569, 16.916], [1.859, 3.11, 20.249], [0.458, 3.081, 18.893], [4.212, 3.138, 22.612], [1.485, 10.136, 22.409], [9.135, 4.886, 24.419], [5.321, 1.386, 22.893], [5.543, 8.325, 20.892], [7.463, 4.211, 13.285], [1.442, 4.888, 24.374], [2.285, 8.568, 13.23], [9.459, 6.638, 22.609], [9.006, 7.817, 16.442], [3.645, 3.058, 14.749], [8.346, 10.798, 19.686], [5.375, 4.83, 20.708], [0.344, 6.886, 18.585], [7.47, 5.373, 17.748], [5.339, 1.152, 14.753], [2.784, 8.246, 19.866], [3.221, 2.98, 18.679], [6.97, 7.334, 17.145], [3.656, 5.016, 16.708], [7.433, 2.996, 16.702], [8.59, 8.749, 13.61], [9.197, 3.81, 14.549], [5.69, 9.315, 13.852], [3.56, 5.656, 14.151], [0.707, 1.899, 14.741], [8.733, 7.059, 14.394], [9.678, 0.928, 15.112], [9.548, 4.953, 18.86], [2.1, 2.422, 13.171], [8.475, 5.903, 12.965], [3.634, 8.42, 14.808], [3.638, 10.5, 15.11], [0.385, 10.046, 18.561]]}, "run_times": ["melt and quench of 2 cells with the learned potential PET-MAD, 64 runs (169 atoms): 2,068 to 5,326 s each on 4 vCPUs (AMD EPYC, Intel Xeon).", "r²SCAN relaxation, 127 runs (169 atoms): 461 to 5,617 s each on 16 vCPUs (AMD EPYC, Intel Xeon).", "HSE06 single point, 4 runs (169 atoms): 771 to 1,297 s each on 16 vCPUs (AMD EPYC, Intel Xeon)."]}